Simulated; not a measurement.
{"material": "amorphous La₅₁Hf₄₉ oxynitride with 12% N", "family": "amorphous high-κ oxides", "design": {"base": "Hf", "second": "La", "second_percent": 51, "third": null, "third_percent": 0, "fourth": null, "fourth_percent": 0, "nitrogen": 12}, "nominal_atomic_percent": {"Hf": 18.52, "La": 19.27, "N": 7.47, "O": 54.75}, "method": "One cell of this glass, which learned potentials quenched from the melt and DFT then relaxed. One cell's values scatter about the glass's. Springs kept the hot anions from pairing. So fast a quench leaves more disorder than a real glass has, and the composition may really crystallise or unmix. VASP then calculated the cells in r²SCAN+rVV10 at one k-point, without spin. A cell counts as relaxed if no force is over 0.15 eV/Å. A learned potential proposes how the ions follow a strain or a field, and directions in which it slides are pinned. That can leave one cell's modulus a fifth too high. The moduli are Voigt's averages, an upper bound. Neighbours are counted within 1.32 times the cation's usual distance to its three nearest anions, and their means are over the cations. The mean bond length averages each kind of bond's median. The formation energy is from the elements' crystals and molecules, whose runs had their own cutoff and k-meshes, with no correction. The electrons' responses are plain r²SCAN's. The spectrum is of independent electrons on a finer mesh, with the empty bands raised by HSE06's shift. Tauc's line is fitted where α is 30,000 to 200,000 per cm, and no gap is given where it ends well below the cells' lowest transitions. The index is at 633 nm, from ε∞ in a finite field, with that spectrum's dispersion.", "check_against_measurements": {"summary": "Against measurements on dense films and bulk glasses of oxides and oxynitrides, this method's mean error, and its root-mean-square error in a change, were: density 1% low and 5% (45 cases); Young's modulus 18% low and 21% (29 cases); index 1% high and 3% (34 cases); dielectric constant κ 3% low and 37% (76 cases); Tauc gap 13% low and 23% (31 cases, and 1 with no value). Over amorphous materials of all sorts, they were 1% high and 2% for 50 bond lengths, and 1% high and 13% for 53 coordination numbers. No formation energy or thermal conductivity was compared.", "properties": {"density": {"bar": "met", "least_change_taken_as_resolved": "12%"}, "Young's modulus": {"bar": "missed, with an error in a change of 21% (23% among films), against a bar of 11% and 64% for predicting no change", "least_change_taken_as_resolved": "26%"}, "refractive index": {"bar": "missed, with an error in a change of 4.1% among films, against a bar of 3.5% and 19% for predicting no change", "least_change_taken_as_resolved": "7%"}, "dielectric constant κ": {"bar": "missed, with an error in a change of 37% (45% among films), against a bar of 15% and 90% for predicting no change", "least_change_taken_as_resolved": "57%"}, "Tauc gap": {"bar": "missed, with an error in a change of 23%, against a bar of 9% and 39% for predicting no change", "least_change_taken_as_resolved": "26%"}, "mean bond length": {"bar": "missed, with an error in a change of 2.7% among films, against a bar of 2% and 22% for predicting no change", "least_change_taken_as_resolved": "4%"}, "mean coordination number": {"bar": "missed, with an error in a change of 13% (15% among films), against a bar of 10% and 69% for predicting no change", "least_change_taken_as_resolved": "17%"}}}, "known_limit": "In the comparison with measurements, five of nine films with much La or Zr had a calculated κ of 1.6 to 1.8 times the measured one, though two of LaLuO₃ had a third too little. So a rise in κ that comes from adding either may not be real.", "atoms_in_the_cell": {"Hf": 18, "La": 19, "N": 7, "O": 54}, "density_g_per_cm3": 7.587, "youngs_modulus_gpa": 98.628, "mean_coordination": 6.162, "mean_bond_length_angstrom": 2.299, "formation_energy_ev_per_atom": -3.481, "static_dielectric_constant": 21.292, "refractive_index": 2.135, "tauc_gap_ev": 3.903, "bulk_modulus_gpa": 92.988, "shear_modulus_gpa": 37.268, "electronic_dielectric_constant": 4.385, "hse06_gap_between_levels_at_gamma_ev": 3.852, "failures": [], "structure_from_the_learned_potential": {"cubic_cell_side_angstrom": 11.445, "positions_angstrom": {"Hf": [[3.316, 7.384, 0.107], [11.112, 4.327, 10.582], [7.796, 8.371, 1.128], [8.072, 0.026, 3.114], [3.602, 9.071, 6.382], [5.522, 4.904, 8.831], [8.451, 5.845, 10.036], [0.45, 0.001, 7.106], [1.11, 2.1, 0.895], [0.955, 6.18, 5.468], [7.626, 5.678, 6.54], [2.378, 4.389, 2.364], [8.716, 2.565, 8.284], [2.137, 6.543, 8.533], [5.172, 10.0, 1.031], [2.955, 4.279, 10.792], [3.218, 7.722, 3.368], [1.776, 10.164, 1.232]], "La": [[11.182, 7.349, 0.539], [8.373, 11.012, 6.702], [5.676, 5.29, 1.914], [10.6, 9.377, 4.016], [4.781, 1.78, 2.137], [10.622, 2.297, 4.081], [6.049, 1.631, 10.066], [6.454, 8.514, 4.38], [10.303, 8.303, 8.343], [2.541, 10.645, 9.425], [3.93, 1.631, 7.307], [6.84, 2.575, 5.255], [0.637, 3.333, 7.368], [4.378, 5.146, 5.527], [10.463, 0.013, 10.8], [6.384, 8.319, 8.77], [9.177, 5.962, 3.54], [2.625, 0.199, 4.329], [8.499, 2.65, 1.046]], "N": [[9.638, 0.607, 2.02], [2.43, 10.686, 6.614], [3.505, 5.505, 0.961], [6.865, 9.882, 2.252], [5.804, 6.245, 7.292], [1.371, 0.301, 0.029], [1.068, 4.319, 0.657]], "O": [[5.585, 0.394, 0.392], [2.359, 5.149, 6.897], [2.062, 5.85, 3.661], [1.47, 4.581, 9.391], [8.497, 3.811, 6.6], [0.538, 6.985, 7.333], [3.561, 11.015, 2.075], [10.845, 2.349, 11.276], [3.354, 9.486, 11.297], [6.752, 4.866, 4.769], [4.531, 8.037, 1.699], [6.477, 6.245, 10.202], [5.233, 3.609, 7.095], [8.707, 1.126, 4.837], [3.241, 8.226, 8.208], [8.24, 7.123, 5.321], [4.516, 1.447, 4.995], [10.639, 10.009, 6.346], [5.612, 9.302, 6.584], [1.429, 2.483, 2.854], [10.334, 3.698, 8.817], [9.277, 3.784, 2.959], [8.529, 6.638, 8.168], [8.325, 9.488, 8.417], [4.323, 3.333, 9.6], [4.16, 3.896, 3.183], [8.435, 1.57, 10.109], [1.076, 10.33, 3.11], [6.286, 8.948, 11.149], [3.068, 2.672, 0.633], [8.807, 7.697, 10.936], [1.955, 7.958, 1.633], [10.64, 6.233, 9.932], [7.156, 1.452, 7.505], [11.436, 9.504, 0.351], [11.072, 7.183, 4.412], [4.544, 0.227, 8.918], [7.394, 4.079, 9.148], [0.009, 4.417, 5.32], [1.649, 7.344, 10.367], [8.334, 9.974, 4.559], [10.133, 1.21, 7.564], [9.293, 4.726, 0.081], [0.18, 10.397, 8.909], [7.294, 6.877, 2.284], [9.586, 8.126, 2.174], [1.671, 1.406, 8.229], [6.169, 3.28, 0.776], [3.822, 5.967, 9.748], [0.754, 1.331, 5.562], [4.825, 6.712, 3.878], [2.61, 7.53, 5.43], [6.921, 1.637, 2.934], [3.952, 9.37, 4.296]]}}, "structure_relaxed_by_dft": {"cubic_cell_side_angstrom": 11.425, "positions_angstrom": {"Hf": [[3.331, 7.375, 0.091], [11.083, 4.32, 10.578], [7.784, 8.371, 1.094], [8.065, 0.012, 3.07], [3.626, 9.06, 6.378], [5.5, 4.899, 8.823], [8.44, 5.823, 9.997], [0.455, 0.001, 7.096], [1.081, 2.088, 0.921], [0.956, 6.175, 5.48], [7.613, 5.655, 6.519], [2.381, 4.357, 2.386], [8.701, 2.562, 8.248], [2.142, 6.542, 8.525], [5.136, 9.987, 1.031], [2.938, 4.272, 10.798], [3.203, 7.698, 3.368], [1.746, 10.126, 1.232]], "La": [[11.167, 7.308, 0.564], [8.357, 10.963, 6.676], [5.67, 5.281, 1.916], [10.57, 9.337, 4.014], [4.786, 1.765, 2.121], [10.602, 2.36, 4.197], [6.029, 1.631, 10.026], [6.431, 8.491, 4.352], [10.302, 8.297, 8.423], [2.527, 10.635, 9.419], [3.926, 1.607, 7.254], [6.827, 2.563, 5.214], [0.634, 3.325, 7.408], [4.345, 5.131, 5.502], [10.396, 0.001, 10.804], [6.401, 8.32, 8.756], [9.149, 5.959, 3.508], [2.61, 0.192, 4.31], [8.478, 2.66, 1.044]], "N": [[9.59, 0.518, 1.9], [2.436, 10.67, 6.603], [3.486, 5.503, 0.985], [6.837, 9.861, 2.238], [5.782, 6.229, 7.269], [1.346, 0.303, 0.047], [1.063, 4.315, 0.677]], "O": [[5.588, 0.388, 0.381], [2.348, 5.132, 6.897], [2.108, 5.8, 3.715], [1.455, 4.58, 9.392], [8.513, 3.796, 6.551], [0.544, 7.01, 7.326], [3.542, 10.994, 2.077], [10.817, 2.355, 11.25], [3.319, 9.469, 11.294], [6.757, 4.851, 4.742], [4.51, 8.026, 1.708], [6.46, 6.209, 10.207], [5.211, 3.577, 7.074], [8.711, 1.098, 4.789], [3.266, 8.227, 8.215], [8.23, 7.101, 5.303], [4.533, 1.435, 4.937], [10.619, 10.018, 6.315], [5.647, 9.31, 6.576], [1.399, 2.456, 2.885], [10.27, 3.743, 8.812], [9.279, 3.771, 2.968], [8.506, 6.648, 8.138], [8.346, 9.537, 8.464], [4.321, 3.336, 9.601], [4.165, 3.867, 3.198], [8.406, 1.587, 10.079], [1.048, 10.314, 3.113], [6.217, 8.91, 11.117], [3.048, 2.668, 0.663], [8.772, 7.707, 10.863], [1.944, 7.928, 1.646], [10.619, 6.236, 9.916], [7.152, 1.446, 7.458], [11.417, 9.465, 0.32], [11.094, 7.136, 4.329], [4.542, 0.21, 8.878], [7.384, 4.083, 9.088], [0.004, 4.407, 5.349], [1.646, 7.337, 10.351], [8.321, 9.942, 4.528], [10.142, 1.25, 7.528], [9.28, 4.762, 0.12], [0.179, 10.382, 8.883], [7.276, 6.879, 2.257], [9.549, 8.116, 2.149], [1.681, 1.402, 8.24], [6.17, 3.284, 0.753], [3.813, 5.967, 9.748], [0.82, 1.368, 5.588], [4.826, 6.695, 3.866], [2.614, 7.516, 5.441], [6.942, 1.646, 2.882], [3.948, 9.345, 4.297]]}}, "run_times": ["melt and quench on the learned potential PET-MAD-S 1.6 (with VASP's single points, to correct its pressure), 6 runs (98 to 103 atoms): 4,439 to 13,623 s each on 4 vCPUs (AMD EPYC, Intel Xeon).", "r²SCAN+rVV10 relaxation in VASP, 6 runs (98 to 103 atoms): 853 to 8,049 s each on 16 vCPUs (AMD EPYC, Intel Xeon).", "r²SCAN response to a field in VASP, 4 runs (98 to 103 atoms): 2,945 to 4,804 s each on 16 vCPUs (AMD EPYC, Intel Xeon).", "r²SCAN+rVV10 force constants in VASP, 4 runs (98 to 103 atoms): 952 to 2,969 s each on 16 vCPUs (AMD EPYC).", "r²SCAN+rVV10 elastic constants in VASP, 6 runs (98 to 103 atoms): 1,770 to 2,801 s each on 16 vCPUs (AMD EPYC, Intel Xeon).", "HSE06 levels in VASP, 4 runs (98 to 103 atoms): 501 to 574 s each on 16 vCPUs (AMD EPYC, Intel Xeon).", "r²SCAN optical spectrum in VASP, 4 runs (98 to 103 atoms): 952 to 1,509 s each on 16 vCPUs (AMD EPYC, Intel Xeon).", "r²SCAN response to a field in VASP (again, by damped steps, as the Born charges had missed their sum rule) (103 atoms): 4,392 s on 16 vCPUs (AMD EPYC)."]}